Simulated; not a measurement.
{"formula": "RuO2", "space_group": "P2_1/c", "property": "magnetic ground state among collinear orders", "method": {"name": "r²SCAN", "program": "dft", "known_error": "On oxides and halides that come out as metals without a U in our tests, it told rightly whether a magnet has a net moment or is an antiferromagnet in 25 of 44, and gave moments to 32 of 38 that have no magnetic order. Its competing phases and elements may have used one too. Put on one zero, their energies agreed within 0.13 meV per atom in nine of ten, but about one magnetic run in fifty ended in another state."}, "notes": ["The moments are spins alone, and a site's is that within a sphere whose radius is about 0.4 of its atom's shortest bond. That holds only a third to three quarters of a 4d or 5d ion's spin.", "A label such as O1 counts that element's sites, in the structure's order.", "Without a U, r²SCAN can turn an insulating oxide or halide with moments into a metal.", "r²SCAN can give a metal moments that are too large, or that the real one lacks, and can choose the wrong order."], "caution": "Some of these results are doubtful; see the notes after them.", "structure": {"cell": {"a": 4.921, "b": 4.493, "c": 5.547, "beta": 95.49}, "sites": [["Ru", "4e", 0.2349, 0.0057, 0.1266], ["O", "4e", 0.085, 0.7257, 0.8793], ["O", "4e", 0.4154, 0.2174, 0.8696]], "relaxed_in": "r²SCAN", "starting_structure": "a calculated one from the Open Quantum Materials Database"}, "values": {"magnetic_order": "antiferromagnetic", "kind_of_order_is_decided_in_this_method": true, "net_moment_μB_per_formula_unit": 0.0, "site_moments_μB": {"Ru": [0.48, -0.48], "O1": [0.06, -0.06]}, "list_of_orders": [{"order": "the ground state's order (spins opposed in all of the Ru–Ru pairs at 2.58 Å, all at 3.09 Å, all at 3.53 Å, none at 3.57 Å and half at 3.60 Å)", "energy_meV_per_magnetic_atom": -23}, {"order": "spins opposed in all of the Ru–Ru pairs at 2.58 Å, none at 3.09 Å, all at 3.53 Å, none at 3.57 Å and all at 3.60 Å", "energy_meV_per_magnetic_atom": -22}, {"order": "spins opposed in all of the Ru–Ru pairs at 2.58 Å, all at 3.09 Å, half at 3.53 Å, half at 3.57 Å and half at 3.60 Å (0.3 μB on Ru)", "energy_meV_per_magnetic_atom": -3.8}, {"order": "spins opposed in all of the Ru–Ru pairs at 2.58 Å, none at 3.09 Å, half at 3.53 Å, half at 3.57 Å and half at 3.60 Å (0.2 μB on Ru)", "energy_meV_per_magnetic_atom": -1.7}, {"order": "no moments", "energy_meV_per_magnetic_atom": 0}]}, "ground_state": {"method": "r²SCAN", "program": "dft", "energy_above_hull_meV_per_atom": 42}, "notes_on_the_results": {"notes": ["By their coarse meshes of k-points, the list's energies can be several meV off.", "The crystal lies 42 meV per atom above another structure of this formula, a measured one (COD 9007541) in space group P4_2/mnm.", "Spins are opposed in all of the Ru–Ru pairs at 2.59 Å and in all at 3.08 Å. The spins form alternating (110) layers, 1.7 Å apart.", "This is the lowest state found from 15 collinear starts. The list's distances and energies, per Ru, are from rougher runs with fewer k-points, on the structure relaxed from parallel spins. With the two compared states relaxed and with the full k-points, this state lies 25 meV per Ru below the state without moments.", "The ground state leaves out spin–orbit coupling, which is strong on Ru, and can change or remove the moments, and with them the order and any gap."]}}